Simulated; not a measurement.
{"formula": "Cs2RbPb2I7", "space_group": "I4/mmm", "property": "Bader charges", "method": {"name": "r²SCAN+rVV10, with Bader's analysis of the density", "program": "our DFT code", "known_error": "In our tests on over 100 crystals, our DFT code's and VASP's mean charges of an element differed by 0.01 e in the median, and by about 0.3 e at most, in perchlorates, where our DFT code's match a calculation with all the electrons."}, "notes": ["Sites are numbered by element in the order of the structure's list, and are given only where an element's atoms differ by 0.05 e or more.", "A Bader charge is not an oxidation state: in a salt it's usually smaller, and in an alloy it also counts how the atoms share the space.", "Our own script averages the atoms' charges, and gives any maximum of the density on a bond between two like atoms of a non-metal or metalloid to those atoms.", "The values leave out spin–orbit coupling.", "The remaining notes are on the crystal's structure and ground state.", "Without spin–orbit coupling, the gap in r²SCAN+rVV10 of a halide of Tl or Pb is typically about 10% too narrow.", "With spin–orbit coupling a gap in r²SCAN+rVV10 is usually too narrow, so it needn't be nearer the real one than the gap without."], "values": {"mean_charges_e": {"Cs": 0.85, "Rb": 0.9, "Pb": 0.98, "I": -0.65}, "charges_of_unlike_sites_e": {"I1": -0.66, "I2": -0.7, "I3": -0.63}, "mean_basin_volumes_Å3": {"Cs": 44.2, "Rb": 36.6, "Pb": 25.3, "I": 57.1}}, "structure": {"cell": {"a": 6.237, "c": 31.193}, "sites": [["Cs", "4e", 0, 0, 0.1762], ["Rb", "2a", 0, 0, 0], ["Pb", "4e", 0, 0, 0.3972], ["I", "2b", 0, 0, 0.5], ["I", "4e", 0, 0, 0.297], ["I", "8g", 0, 0.5, 0.0934]], "relaxed_in": "r²SCAN+rVV10", "starting_structure": "a calculated one from the Alexandria database"}, "ground_state": {"method": "r²SCAN+rVV10", "program": "our DFT code", "energy_above_hull_meV_per_atom": 67, "magnetic_order": "none"}, "notes_on_the_results": {"notes": ["The basins leave out 5% of the cell, where the density is under 0.001 electrons per bohr³.", "The remaining notes are on the crystal's structure and ground state.", "The crystal's relaxation began in space group C2/m with 12 atoms in the primitive cell, and ended within 0.03 Å of the higher symmetry of space group I4/mmm."]}, "run_times": {"this_property": ["Our DFT code, r²SCAN+rVV10 single point with Bader charges (12 atoms, 75 k-points): 18 s on 16 vCPUs (Intel Xeon)."]}}